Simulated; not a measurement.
{"formula": "Ca5TaN4F2", "space_group": "Amm2", "property": "relaxed structure and formation energy", "method": {"name": "r²SCAN", "program": "dft", "known_error": "On compounds other than oxides and halides in our tests, it missed measured formation enthalpies by 0.06 eV per atom and volumes by 1.6% on average. Its competing phases and elements may have used any of our builds. Put on one zero, their energies agreed within 0.13 meV per atom in nine of ten, but about one magnetic run in fifty ended in another state."}, "notes": ["The values with spin–orbit coupling rest on a further run, with no atom moved and the spins started along c. All the others leave it out.", "In our tests the cohesive energies of 22 transition metals missed by 0.4 eV per atom on average, and a compound carries its elements' errors in proportion.", "A label such as Ca1 counts that element's sites, in the structure's order.", "The formation energy is relative to fcc Ca, bcc Ta, N₂ molecules and F₂ molecules.", "Our list of phases has no other structure of this formula, so none was compared.", "Its gap is called direct or indirect in the zone of the magnetic cell, which is twice as large as the crystal's primitive cell and folds its bands.", "r²SCAN can choose the wrong magnetic order, or give one to a crystal that really has none."], "structure": {"cell": {"a": 6.943, "b": 9.636, "c": 5.789}, "sites": [["Ca", "2a", 0, 0, 0], ["Ca", "8f", 0.2705, 0.1762, 0.4983], ["Ta", "2b", 0.5, 0, 0.0085], ["N", "4c", 0.2759, 0, 0.2105], ["N", "4e", 0.5, 0.1669, 0.8122], ["F", "4d", 0, 0.2226, 0.8186]], "relaxed_in": "r²SCAN", "before_relaxation": {"source": "a calculated one from the Alexandria database", "space_group": "Amm2", "cell": {"a": 7.019, "b": 9.725, "c": 5.83}, "sites": [["Ca", "2a", 0, 0, 0], ["Ca", "8f", 0.2728, 0.1758, 0.4923], ["Ta", "2b", 0.5, 0, 0.0032], ["N", "4c", 0.2769, 0, 0.2067], ["N", "4e", 0.5, 0.1671, 0.8073], ["F", "4d", 0, 0.2216, 0.819]]}}, "values": {"formation_energy_eV_per_atom": -1.954, "energy_above_hull_meV_per_atom": 81, "cohesive_energy_eV_per_atom": 5.23, "band_gap_eV": 0.68, "gap_is_direct": false, "least_direct_gap_eV": 0.86, "density_g_per_cm3": 4.08, "volume_Å3_per_atom": 16.14, "magnetic_order": "antiferromagnetic", "kind_of_order_is_decided_in_this_method": true, "net_moment_μB_per_formula_unit": 0.0, "formation_energy_with_spin_orbit_eV_per_atom": -1.953, "band_gap_with_spin_orbit_eV": 0.68, "dimensions_of_bonding": 3, "is_polar": true, "nearest_neighbours_Å": {"Ta–N": 1.95, "Ca–N": 2.27, "Ca–F": 2.36}, "neighbours": {"Ca1": "2 N at 2.27 Å and 2 F at 2.39 Å [CaN₂F₂, with angles of 104, 115 and 128°]", "Ca2": "2 F at 2.36 and 2.68 Å and 3 N (1 at 2.38, 1 at 2.42 and 1 at 2.45 Å)", "Ta": "4 N (2 at 1.95 and 2 at 1.97 Å) [TaN₄ tetrahedron]", "N1": "1 Ta at 1.95 Å and 3 Ca (1 at 2.27 and 2 at 2.38 Å)", "N2": "1 Ta at 1.97 Å and 4 Ca (2 at 2.42 and 2 at 2.45 Å)", "F": "5 Ca (2 at 2.36, 1 at 2.39 and 2 at 2.68 Å)"}, "shortest_distances_of_other_pairs_Å": {"Ca–Ca": 3.19, "Ca–Ta": 3.47}, "lowest_mixture_of_other_formulas": [{"formula": "Ca4TaN4", "space_group": "P-1", "share_of_atoms": 0.75, "formation_energy_eV_per_atom": -1.297, "structure_is_by_analogy": true}, {"formula": "CaF2", "space_group": "Fm-3m", "share_of_atoms": 0.25, "formation_energy_eV_per_atom": -4.245, "structure_is_from": "the Materials Project"}], "energy_above_that_mixture_meV_per_atom": 81}, "notes_on_the_results": {"notes": ["DFT reaches this structure both by itself and after a learned potential has taken the relaxation's first steps. No distortion of lower symmetry was looked for, except any that an order of spins or orbitals brings, so the crystal may be unstable against one.", "The hull is built from a list of measured and predicted phases of these elements, in the same method. Most of those were relaxed by a learned potential and then loosely by DFT, which in a few left the potential's cell as it was. Unlike the crystal, the competing phases and elements weren't searched for opposed orders of spins that no one atom holds, which could lower some of them.", "Through its 2 N and 2 F, Ca1 shares corners with 12 Ca (Ca–F/N–Ca 99 to 111°) and 2 Ta. Through its 3 N and 2 F, Ca2 shares edges with 4 Ca, and corners with 8 Ca (Ca–N/F–Ca 91 to 159°) and 3 Ta. Through its 4 N, Ta shares corners with 14 Ca.", "Each spin is spread over several atoms or lies between them. The spin density's absolute value adds up to 0.94 μB per formula unit, and the moments within atomic spheres, without their signs, to 0.19. The state that counts as parallel spins has a net moment of 1.00 μB per formula unit."]}, "run_times": {"relaxation_and_ground_state": ["The learned potential PET-MAD, first guess at the structure, which DFT may not use (12 atoms): 18 s on 4 vCPUs (AMD EPYC).", "r²SCAN single point, 39 runs: from 10 s (12 atoms, 60 k-points, light settings) to 3.7 min (24 atoms, 120 k-points, spin-polarised) on 4 vCPUs, summing to 31 min.", "r²SCAN single point, 4 runs: from 12 s (12 atoms, 480 k-points) to 22 s (24 atoms, 45 k-points, spin-polarised, light settings) on 16 vCPUs (AMD EPYC), summing to 63 s.", "r²SCAN relaxation, 3 runs (12 atoms): from 12 s (48 k-points, spin-polarised, 5 steps) to 30 s (192 k-points, spin-polarised, 7 steps) on 16 vCPUs (AMD EPYC), summing to 55 s.", "r²SCAN relaxation (12 atoms, 96 k-points, 5 steps): 26 s on 4 vCPUs (AMD EPYC).", "r²SCAN single point with band energies, 4 runs (24 atoms, spin-polarised): from 82 s (36 k-points, bands at 11 k-points) to 4.6 min (96 k-points, bands at 90 k-points) on 4 vCPUs (Intel Xeon), summing to 12 min.", "r²SCAN+SOC single point with band energies (24 atoms, 36 k-points, bands at 11 k-points): 11 min on 4 vCPUs (Intel Xeon).", "Together these used 4.1 vCPU-hours."]}}